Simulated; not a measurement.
{"formula": "Nb2CoIrSn2", "space_group": "Pm", "property": "Mössbauer parameters", "of": {"nucleus": "193Ir"}, "method": {"name": "r²SCAN", "program": "dft", "known_error": "These runs use's own PAW data, which differ from the ground state's."}, "notes": ["Spin–orbit coupling is left out, which can move the gradients at and beside Ir and Sn. In our tests it moved some heavy elements' by next to nothing, and Bi's in Bi₂Se₃ by over half.", "The remaining notes are on the crystal's structure and ground state.", "r²SCAN puts the magnetic metals Cr, Fe and Co too low in energy beside many of their compounds, so one that has been made can seem unstable, most of all where that element is among its competing phases.", "In an intermetallic compound, boride, carbide or silicide of a transition metal, the gap in r²SCAN can be too wide as well as too narrow."], "values": {"sites": {"Ir1": {"isomer_shift_mm_per_s": 1.17, "quadrupole_splitting_mm_per_s": 0.39, "Vzz_1e21_V_per_m2": 2.39, "asymmetry": 0.56, "Vzz_axis": "along its bonds to Nb and Sn"}, "Ir2": {"isomer_shift_mm_per_s": 1.24, "quadrupole_splitting_mm_per_s": -0.27, "Vzz_1e21_V_per_m2": -1.74, "asymmetry": 0.32, "Vzz_axis": "at 37° to its shortest bond (to Nb)"}, "Ir3": {"isomer_shift_mm_per_s": 1.21, "quadrupole_splitting_mm_per_s": -0.22, "Vzz_1e21_V_per_m2": -1.38, "asymmetry": 0.44, "Vzz_axis": "at 49° to its shortest bond (to Nb)"}, "Ir4": {"isomer_shift_mm_per_s": 1.18, "quadrupole_splitting_mm_per_s": 0.34, "Vzz_1e21_V_per_m2": 2.09, "asymmetry": 0.59, "Vzz_axis": "along its bonds to Nb and Sn"}}, "mean_isomer_shift_mm_per_s": 1.2}, "structure": {"cell": {"a": 7.45, "b": 4.292, "c": 14.236, "beta": 99.85}, "sites": [["Nb", "1a", 0, 0, 0], ["Nb", "1a", 0.2431, 0, 0.7512], ["Nb", "1a", 0.4915, 0, 0.5023], ["Nb", "1a", 0.7454, 0, 0.2426], ["Nb", "1b", 0.0027, 0.5, 0.503], ["Nb", "1b", 0.2442, 0.5, 0.243], ["Nb", "1b", 0.499, 0.5, 0.0032], ["Nb", "1b", 0.7554, 0.5, 0.7545], ["Co", "1a", 0.1848, 0, 0.5648], ["Co", "1a", 0.6858, 0, 0.0622], ["Co", "1a", 0.939, 0, 0.8156], ["Co", "1b", 0.1853, 0.5, 0.0608], ["Ir", "1a", 0.4317, 0, 0.3089], ["Ir", "1b", 0.4359, 0.5, 0.815], ["Ir", "1b", 0.6857, 0.5, 0.5658], ["Ir", "1b", 0.9347, 0.5, 0.3092], ["Sn", "1a", 0.1228, 0, 0.3807], ["Sn", "1a", 0.3697, 0, 0.1172], ["Sn", "1a", 0.6352, 0, 0.8799], ["Sn", "1a", 0.8835, 0, 0.6308], ["Sn", "1b", 0.1163, 0.5, 0.8782], ["Sn", "1b", 0.3624, 0.5, 0.6245], ["Sn", "1b", 0.6225, 0.5, 0.3754], ["Sn", "1b", 0.8713, 0.5, 0.1167]], "relaxed_in": "r²SCAN", "starting_structure": "a calculated one from the Open Quantum Materials Database"}, "ground_state": {"method": "r²SCAN", "program": "dft", "energy_above_hull_meV_per_atom": 20, "magnetic_order": "none"}, "notes_on_the_results": {"notes": ["The parameters are for atoms at rest. Velocities are for the γ ray of 73 keV. The splitting has the sign of eQVzz, for the ground level's tabulated quadrupole moment Q of +751 mb (Stone, IAEA, INDC(NDS)-0833, 2021). A site's number counts its element's sites in the structure's order.", "By Löwdin's projections in the DFT code, Ir1's d orbitals hold 8.01 electrons, and dxy + dx²−y² − (dxz + dyz)/2 − dz² is +0.02, with z along the axis of Vzz; Ir2's d orbitals hold 8.00 electrons, and dxy + dx²−y² − (dxz + dyz)/2 − dz² is +0.01, with z along the axis of Vzz; Ir4's d orbitals hold 8.01 electrons, and dxy + dx²−y² − (dxz + dyz)/2 − dz² is +0.03, with z along the axis of Vzz. These counts move charge from anions to cations, so they compare only between sites with like neighbours, and to about 0.03 electron. A positive imbalance makes Vzz more positive, but uneven p orbitals, which aren't counted, often outweigh it.", "The isomer shift is against Ir metal, from the density at the nucleus by a straight line that is fitted to the measured shifts of 7 sites. So few sites make the known error itself unsure, and five of them are complex ions, which we calculated in salts of our own choice."]}, "run_times": {"this_property": ["r²SCAN single point with electric field gradients (24 atoms, 100 k-points): 95 s on 4 vCPUs (Intel Xeon).", "r²SCAN single point (24 atoms, 100 k-points): 89 s on 16 vCPUs (AMD EPYC).", "Together these used 30 vCPU-minutes."]}}